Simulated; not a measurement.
{"formula": "CaCr2O6", "space_group": "C2/m", "property": "band gap and magnetic moments under pressure", "method": {"name": "r²SCAN+U (U = 1 eV on Cr), from cells of slightly less and more volume with the shape and atoms relaxed, at 0 K", "program": "dft", "known_error": "In our tests of r²SCAN on nine mostly stiff crystals without moments, the gap's dE/d ln V was on average 1.0 eV from the measured one and its dE/dP 7 meV per GPa, though a soft crystal's error per GPa can be many times that, and those tests say nothing of a magnet's slopes."}, "notes": ["The remaining notes are on the crystal's structure and ground state.", "r²SCAN+U can choose the wrong magnetic order, or give one to a crystal that really has none."], "caution": "Some of these results are doubtful; see the notes after them.", "structure": {"cell": {"a": 10.51, "b": 3.732, "c": 6.704, "beta": 104.59}, "sites": [["Ca", "2a", 0, 0, 0], ["Cr", "4i", 0.2388, 0, 0.6659], ["O", "4i", 0.0993, 0, 0.7189], ["O", "4i", 0.2403, 0, 0.3879], ["O", "4i", 0.3715, 0, 0.8686]], "relaxed_in": "r²SCAN+U (U = 1 eV on Cr)", "starting_structure": "a calculated one from the Alexandria database"}, "values": {"gap_slope_with_pressure_meV_per_GPa": 5.4, "gap_slope_with_log_volume_eV": -0.16, "least_direct_gap_slope_with_log_volume_eV": -0.52, "log_moment_slope_with_log_volume": 0.1, "hydrostatic_bulk_modulus_GPa": 29.1}, "ground_state": {"method": "r²SCAN+U", "program": "dft", "energy_above_hull_meV_per_atom": 123, "band_gap_eV": 0.97, "magnetic_order": "antiferromagnetic", "kind_of_order_is_decided_in_this_method": false}, "notes_on_the_results": {"notes": ["With 2% less and more volume (steps of 0.02 in ln V), and the shape and atoms relaxed, in the same magnetic order, the pressure changes by +0.69 and −0.48 GPa, which is a bulk modulus of 29.1 GPa. Each 1% of volume changes a by 0.72%, b by 0.10% and c by 0.11%, and the angles too.", "The r²SCAN+U gap changes by +3 meV when squeezed and by −3 meV when stretched, so dE/d ln V is −0.16 eV and dE/dP is 5.4 meV per GPa.", "The least direct gap changes by +10 meV when squeezed and by −11 meV when stretched, so its dE/d ln V is −0.52 eV and its dE/dP is 18.0 meV per GPa.", "The integral of the spin density's size, which is 0.31 μB per atom, changes by −0.21% when squeezed and by +0.18% when stretched, so d ln m/d ln V is 0.10.", "A slope of under 1 eV in the volume is within the method's error, so even its sign is unsure.", "The remaining notes are on the crystal's structure and ground state.", "The magnetic order is undecided, since the lowest states are too close to rank with confidence.", "The gap depends on the order: in r²SCAN+U and on the same k-points, another state, with a net moment of 2.0 μB per formula unit, has a gap that is 0.19 eV narrower.", "In our tests on oxides of tetravalent or pentavalent Cr, so narrow a gap in r²SCAN with a U was typically a quarter of HSE06's. So it may be several times too narrow, though the only one that we could set against measurement was too wide."]}, "run_times": {"this_property": ["r²SCAN+U relaxation in a fixed cell, 7 runs (18 atoms, 180 k-points, spin-polarised): from 15 s to 56 s (both of those: 5 steps) on 16 vCPUs, summing to 4.4 min.", "r²SCAN+U single point with band energies, 3 runs (18 atoms, 180 k-points, spin-polarised): from 26 s (bands at 57 k-points) to 36 s (bands at 41 k-points) on 16 vCPUs (Intel Xeon), summing to 91 s.", "Together these used 95 vCPU-minutes."]}}